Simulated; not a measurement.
{"formula": "InGa2Sn2", "space_group": "P4/mbm", "property": "electric field gradients and quadrupole couplings", "method": {"name": "r²SCAN", "program": "dft", "known_error": "In our tests on 74 crystals, 83 quadrupole couplings of various elements lay typically 10% from the measured ones, and within 25% four times in five, though small ones can be far off."}, "notes": ["The gradients are for atoms at rest. Vzz is the tensor's principal value of largest size. A coupling is the size of eQVzz/h, for the isotope's tabulated quadrupole moment Q (Stone, IAEA, INDC(NDS)-0833, 2021).", "Spin–orbit coupling is left out, which can move the gradients at and beside In and Sn. In our tests it moved some heavy elements' by next to nothing, and Bi's in Bi₂Se₃ by over half.", "The remaining notes are on the crystal's structure and ground state.", "r²SCAN puts grey tin, the reference for Sn, about 0.1 eV per atom too far below white tin, the metal (against the real difference in Mehl et al., arXiv:2010.07168). So a metal's formation energy can be about 0.1 eV too high for each Sn atom, as our fit to measured intermetallics also finds, with a wide scatter. That changes its energy above the hull only where elemental Sn is a competing phase."], "caution": "Some of these results are doubtful; see the notes after them.", "values": {"sites": {"In": {"Vzz_1e21_V_per_m2": -3.49, "asymmetry": 0.0, "isotope": "115In", "quadrupole_coupling_size_MHz": 65.2, "highest_NQR_line_MHz": 10.9}, "Ga": {"Vzz_1e21_V_per_m2": 1.98, "asymmetry": 0.77, "Vzz_axis": "along c", "isotope": "69Ga", "quadrupole_coupling_size_MHz": 8.19, "highest_NQR_line_MHz": 4.48}, "Sn": {"Vzz_1e21_V_per_m2": -4.54, "asymmetry": 0.79}}}, "structure": {"cell": {"a": 8.46, "c": 3.331}, "sites": [["In", "2a", 0, 0, 0], ["Ga", "4g", 0.1468, 0.6468, 0], ["Sn", "4h", 0.3515, 0.8515, 0.5]], "relaxed_in": "r²SCAN", "starting_structure": "a calculated one from the Alexandria database"}, "ground_state": {"method": "r²SCAN", "program": "dft", "energy_above_hull_meV_per_atom": 172, "magnetic_order": "none"}, "notes_on_the_results": {"notes": ["At Ga, a coarser mesh of k-points changes the gradient by 6%.", "By Löwdin's projections, Ga's p orbital along the axis of Vzz holds 0.59 electrons, and the two across it 0.65 each on average. These counts move charge from anions to cations, so they compare only between sites with like neighbours, and to about 0.03 electron. In our tests an imbalance of under 0.2 electron followed the gradient poorly.", "At In and Sn, a coarser mesh of k-points may change the gradient by up to a quarter, or by 0.04 × 10²¹ V/m² where it is small."]}, "run_times": {"this_property": ["r²SCAN single point with electric field gradients, 2 runs (10 atoms): 6 s (792 k-points) and 20 s (1,664 k-points) on 16 vCPUs.", "r²SCAN single point (10 atoms, 400 k-points): 48 s on 4 vCPUs (Intel Xeon).", "Together these used 10 vCPU-minutes."]}}